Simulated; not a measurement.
{"series": "Core levels after adsorption of SiMe3(NHSiMe3) on hydroxylated crystalline oxides", "what_changes": "the oxide", "about": "These values are gathered from the members' own records, and the series may have further members that aren't given here. A pair of members is compared in the methods that have both. The methods disagree on it if two put it in opposite orders, each by more than any stated margin, and it's otherwise too close to tell if one is within that margin. Signs are counted likewise. A percentage is null where the mean size is within the margin. Agreement between methods doesn't show that they're right.", "quantities": [{"quantity": "Si 2p3/2 binding energy from the clean face's vacuum level, in eV", "methods_and_checks": ["Plane-wave PAW DFT in VASP 6.6.1, as the difference of total energies with and without a core hole, corrected on a surface for the hole's periodic images. Each functional takes the same structure, which r²SCAN+rVV10 in our DFT code relaxed, mostly from a learned potential's proposal. Each element's binding energies are tied to one measured line, so the functionals' agreement on their size shows little, and it's their changes between members that test them. The runs have a frozen core, and on our test molecules r²SCAN's 2p shifts of Al, Si, P and S were on average 6 to 7% larger than all-electron PySCF's, by up to 0.6 eV, and some metals' were off by as large a share or more. A small shift whose initial- and final-state parts nearly cancel can be off by a larger one. A member with unlike atoms of an element gives the sort that its note names. Unless the quantity names an element, that atom can be of another element from one member to the next, as the one that binds comes first. Outside metals each face has its own zero, its vacuum level, so a change of binding energy between faces includes that of their potentials, and spectra wouldn't show it as it stands. Members can differ in their site and coverage, and their own records have the known errors."], "members": [{"member": "hydroxylated α-Al₂O₃(0001), with 15.3 bridging OH per nm²", "note": "2p3/2 of Si in SiMe3(NHSiMe3) (which has no bond to the surface), bonded to N and 3 C; its sort is unchecked against measurements", "r²SCAN": 104.93, "HSE06": 104.95, "PBEsol": 104.89}, {"member": "α-cristobalite SiO₂(101) with 4.9 single silanols per nm²", "note": "2p3/2 of Si in SiMe3(NHSiMe3) (which has no bond to the surface), bonded to N and 3 C; its sort is unchecked against measurements", "r²SCAN": 105.99, "HSE06": 105.99, "PBEsol": 105.94}, {"member": "hydroxylated monoclinic ZrO₂(-111), with 4.5 bridging OH per nm²", "note": "2p3/2 of Si in SiMe3(NHSiMe3), bonded to N and 3 C; its sort is unchecked against measurements", "r²SCAN": 105.6, "HSE06": 105.64, "PBEsol": 105.57}, {"member": "hydroxylated monoclinic HfO₂(-111), with 2.3 terminal OH and 2.3 bridging OH per nm²", "note": "2p3/2 of Si in SiMe3(NHSiMe3), bonded to N and 3 C; its sort is unchecked against measurements", "r²SCAN": 105.85, "HSE06": 105.88, "PBEsol": 105.79}], "agreement": {"margin": 0.1, "all methods": {"on_each_member's_sign": {"agree": 4, "disagree": 0}, "on_each_pair's_order": {"agree": 6, "disagree": 0}}, "HSE06 against r²SCAN": {"on_each_member's_sign": {"agree": 4, "disagree": 0}, "on_each_pair's_order": {"agree": 6, "disagree": 0}, "mean_difference": 0.0225, "mean_absolute_difference_as_percent_of_the_mean_size": 0.0, "mean_absolute_difference_in_changes_between_members_as_percent_of_their_mean_size": 3.8}, "PBEsol against r²SCAN": {"on_each_member's_sign": {"agree": 4, "disagree": 0}, "on_each_pair's_order": {"agree": 6, "disagree": 0}, "mean_difference": -0.045, "mean_absolute_difference_as_percent_of_the_mean_size": 0.0, "mean_absolute_difference_in_changes_between_members_as_percent_of_their_mean_size": 2.9}}}, {"quantity": "shift from free SiMe3(NHSiMe3)'s Si bonded to N and 3 C, in eV", "methods_and_checks": ["Plane-wave PAW DFT in VASP 6.6.1, as the difference of total energies with and without a core hole, corrected on a surface for the hole's periodic images. Each functional takes the same structure, which r²SCAN+rVV10 in our DFT code relaxed, mostly from a learned potential's proposal. Each element's binding energies are tied to one measured line, so the functionals' agreement on their size shows little, and it's their changes between members that test them. The runs have a frozen core, and on our test molecules r²SCAN's 2p shifts of Al, Si, P and S were on average 6 to 7% larger than all-electron PySCF's, by up to 0.6 eV, and some metals' were off by as large a share or more. A small shift whose initial- and final-state parts nearly cancel can be off by a larger one. A member with unlike atoms of an element gives the sort that its note names. Unless the quantity names an element, that atom can be of another element from one member to the next, as the one that binds comes first. Outside metals each face has its own zero, its vacuum level, so a change of binding energy between faces includes that of their potentials, and spectra wouldn't show it as it stands. Members can differ in their site and coverage, and their own records have the known errors."], "members": [{"member": "hydroxylated α-Al₂O₃(0001), with 15.3 bridging OH per nm²", "note": "2p3/2 of Si in SiMe3(NHSiMe3) (which has no bond to the surface), bonded to N and 3 C; counted from free SiMe3(NHSiMe3)'s Si bonded to N and 3 C; its sort is unchecked against measurements", "r²SCAN": -0.96, "HSE06": -0.96, "PBEsol": -1.0}, {"member": "α-cristobalite SiO₂(101) with 4.9 single silanols per nm²", "note": "2p3/2 of Si in SiMe3(NHSiMe3) (which has no bond to the surface), bonded to N and 3 C; counted from free SiMe3(NHSiMe3)'s Si bonded to N and 3 C; its sort is unchecked against measurements", "r²SCAN": 0.09, "HSE06": 0.08, "PBEsol": 0.05}, {"member": "hydroxylated monoclinic ZrO₂(-111), with 4.5 bridging OH per nm²", "note": "2p3/2 of Si in SiMe3(NHSiMe3), bonded to N and 3 C; counted from free SiMe3(NHSiMe3)'s Si bonded to N and 3 C; its sort is unchecked against measurements", "r²SCAN": -0.29, "HSE06": -0.27, "PBEsol": -0.32}, {"member": "hydroxylated monoclinic HfO₂(-111), with 2.3 terminal OH and 2.3 bridging OH per nm²", "note": "2p3/2 of Si in SiMe3(NHSiMe3), bonded to N and 3 C; counted from free SiMe3(NHSiMe3)'s Si bonded to N and 3 C; its sort is unchecked against measurements", "r²SCAN": -0.05, "HSE06": -0.03, "PBEsol": -0.09}], "agreement": {"margin": 0.1, "all methods": {"on_each_member's_sign": {"agree": 2, "disagree": 0, "too_close_to_tell": 2}, "on_each_pair's_order": {"agree": 6, "disagree": 0}}, "HSE06 against r²SCAN": {"on_each_member's_sign": {"agree": 2, "disagree": 0, "too_close_to_tell": 2}, "on_each_pair's_order": {"agree": 6, "disagree": 0}, "mean_difference": 0.0075, "mean_absolute_difference_as_percent_of_the_mean_size": 3.6, "mean_absolute_difference_in_changes_between_members_as_percent_of_their_mean_size": 3.2}, "PBEsol against r²SCAN": {"on_each_member's_sign": {"agree": 2, "disagree": 0, "too_close_to_tell": 2}, "on_each_pair's_order": {"agree": 6, "disagree": 0}, "mean_difference": -0.0375, "mean_absolute_difference_as_percent_of_the_mean_size": 10.8, "mean_absolute_difference_in_changes_between_members_as_percent_of_their_mean_size": 0.9}}}, {"quantity": "N 1s binding energy from the clean face's vacuum level, in eV", "methods_and_checks": ["Plane-wave PAW DFT in VASP 6.6.1, as the difference of total energies with and without a core hole, corrected on a surface for the hole's periodic images. Each functional takes the same structure, which r²SCAN+rVV10 in our DFT code relaxed, mostly from a learned potential's proposal. Each element's binding energies are tied to one measured line, so the functionals' agreement on their size shows little, and it's their changes between members that test them. The runs have a frozen core, and on our test molecules r²SCAN's 2p shifts of Al, Si, P and S were on average 6 to 7% larger than all-electron PySCF's, by up to 0.6 eV, and some metals' were off by as large a share or more. A small shift whose initial- and final-state parts nearly cancel can be off by a larger one. A member with unlike atoms of an element gives the sort that its note names. Unless the quantity names an element, that atom can be of another element from one member to the next, as the one that binds comes first. Outside metals each face has its own zero, its vacuum level, so a change of binding energy between faces includes that of their potentials, and spectra wouldn't show it as it stands. Members can differ in their site and coverage, and their own records have the known errors."], "members": [{"member": "hydroxylated α-Al₂O₃(0001), with 15.3 bridging OH per nm²", "note": "1s of N in SiMe3(NHSiMe3) (which has no bond to the surface), bonded to H and 2 Si; its sort is unchecked against measurements", "r²SCAN": 401.98, "HSE06": 401.99, "PBEsol": 402.03}, {"member": "α-cristobalite SiO₂(101) with 4.9 single silanols per nm²", "note": "1s of N in SiMe3(NHSiMe3) (which has no bond to the surface), bonded to H and 2 Si; its sort is unchecked against measurements", "r²SCAN": 403.58, "HSE06": 403.59, "PBEsol": 403.64}, {"member": "hydroxylated monoclinic ZrO₂(-111), with 4.5 bridging OH per nm²", "note": "1s of N in SiMe3(NHSiMe3), bonded to H and 2 Si, and to Zr of the surface; its sort is unchecked against measurements", "r²SCAN": 402.73, "HSE06": 402.81, "PBEsol": 402.8}, {"member": "hydroxylated monoclinic HfO₂(-111), with 2.3 terminal OH and 2.3 bridging OH per nm²", "note": "1s of N in SiMe3(NHSiMe3), bonded to H and 2 Si, and to Hf of the surface; its sort is unchecked against measurements", "r²SCAN": 403.21, "HSE06": 403.26, "PBEsol": 403.25}], "agreement": {"margin": 0.1, "all methods": {"on_each_member's_sign": {"agree": 4, "disagree": 0}, "on_each_pair's_order": {"agree": 6, "disagree": 0}}, "HSE06 against r²SCAN": {"on_each_member's_sign": {"agree": 4, "disagree": 0}, "on_each_pair's_order": {"agree": 6, "disagree": 0}, "mean_difference": 0.0375, "mean_absolute_difference_as_percent_of_the_mean_size": 0.0, "mean_absolute_difference_in_changes_between_members_as_percent_of_their_mean_size": 4.7}, "PBEsol against r²SCAN": {"on_each_member's_sign": {"agree": 4, "disagree": 0}, "on_each_pair's_order": {"agree": 6, "disagree": 0}, "mean_difference": 0.055, "mean_absolute_difference_as_percent_of_the_mean_size": 0.0, "mean_absolute_difference_in_changes_between_members_as_percent_of_their_mean_size": 1.9}}}, {"quantity": "shift from free SiMe3(NHSiMe3)'s N bonded to H and 2 Si, in eV", "methods_and_checks": ["Plane-wave PAW DFT in VASP 6.6.1, as the difference of total energies with and without a core hole, corrected on a surface for the hole's periodic images. Each functional takes the same structure, which r²SCAN+rVV10 in our DFT code relaxed, mostly from a learned potential's proposal. Each element's binding energies are tied to one measured line, so the functionals' agreement on their size shows little, and it's their changes between members that test them. The runs have a frozen core, and on our test molecules r²SCAN's 2p shifts of Al, Si, P and S were on average 6 to 7% larger than all-electron PySCF's, by up to 0.6 eV, and some metals' were off by as large a share or more. A small shift whose initial- and final-state parts nearly cancel can be off by a larger one. A member with unlike atoms of an element gives the sort that its note names. Unless the quantity names an element, that atom can be of another element from one member to the next, as the one that binds comes first. Outside metals each face has its own zero, its vacuum level, so a change of binding energy between faces includes that of their potentials, and spectra wouldn't show it as it stands. Members can differ in their site and coverage, and their own records have the known errors."], "members": [{"member": "hydroxylated α-Al₂O₃(0001), with 15.3 bridging OH per nm²", "note": "1s of N in SiMe3(NHSiMe3) (which has no bond to the surface), bonded to H and 2 Si; counted from free SiMe3(NHSiMe3)'s N bonded to H and 2 Si; its sort is unchecked against measurements", "r²SCAN": -1.13, "HSE06": -1.13, "PBEsol": -1.17}, {"member": "α-cristobalite SiO₂(101) with 4.9 single silanols per nm²", "note": "1s of N in SiMe3(NHSiMe3) (which has no bond to the surface), bonded to H and 2 Si; counted from free SiMe3(NHSiMe3)'s N bonded to H and 2 Si; its sort is unchecked against measurements", "r²SCAN": 0.47, "HSE06": 0.47, "PBEsol": 0.45}, {"member": "hydroxylated monoclinic ZrO₂(-111), with 4.5 bridging OH per nm²", "note": "1s of N in SiMe3(NHSiMe3), bonded to H and 2 Si, and to Zr of the surface; counted from free SiMe3(NHSiMe3)'s N bonded to H and 2 Si; its sort is unchecked against measurements", "r²SCAN": -0.38, "HSE06": -0.31, "PBEsol": -0.4}, {"member": "hydroxylated monoclinic HfO₂(-111), with 2.3 terminal OH and 2.3 bridging OH per nm²", "note": "1s of N in SiMe3(NHSiMe3), bonded to H and 2 Si, and to Hf of the surface; counted from free SiMe3(NHSiMe3)'s N bonded to H and 2 Si; its sort is unchecked against measurements", "r²SCAN": 0.1, "HSE06": 0.15, "PBEsol": 0.06}], "agreement": {"margin": 0.1, "all methods": {"on_each_member's_sign": {"agree": 3, "disagree": 0, "too_close_to_tell": 1}, "on_each_pair's_order": {"agree": 6, "disagree": 0}}, "HSE06 against r²SCAN": {"on_each_member's_sign": {"agree": 3, "disagree": 0, "too_close_to_tell": 1}, "on_each_pair's_order": {"agree": 6, "disagree": 0}, "mean_difference": 0.03, "mean_absolute_difference_as_percent_of_the_mean_size": 5.8, "mean_absolute_difference_in_changes_between_members_as_percent_of_their_mean_size": 4.9}, "PBEsol against r²SCAN": {"on_each_member's_sign": {"agree": 3, "disagree": 0, "too_close_to_tell": 1}, "on_each_pair's_order": {"agree": 6, "disagree": 0}, "mean_difference": -0.03, "mean_absolute_difference_as_percent_of_the_mean_size": 5.8, "mean_absolute_difference_in_changes_between_members_as_percent_of_their_mean_size": 1.5}}}, {"quantity": "C 1s binding energy from the clean face's vacuum level, in eV", "methods_and_checks": ["Plane-wave PAW DFT in VASP 6.6.1, as the difference of total energies with and without a core hole, corrected on a surface for the hole's periodic images. Each functional takes the same structure, which r²SCAN+rVV10 in our DFT code relaxed, mostly from a learned potential's proposal. Each element's binding energies are tied to one measured line, so the functionals' agreement on their size shows little, and it's their changes between members that test them. The runs have a frozen core, and on our test molecules r²SCAN's 2p shifts of Al, Si, P and S were on average 6 to 7% larger than all-electron PySCF's, by up to 0.6 eV, and some metals' were off by as large a share or more. A small shift whose initial- and final-state parts nearly cancel can be off by a larger one. A member with unlike atoms of an element gives the sort that its note names. Unless the quantity names an element, that atom can be of another element from one member to the next, as the one that binds comes first. Outside metals each face has its own zero, its vacuum level, so a change of binding energy between faces includes that of their potentials, and spectra wouldn't show it as it stands. Members can differ in their site and coverage, and their own records have the known errors."], "members": [{"member": "hydroxylated α-Al₂O₃(0001), with 15.3 bridging OH per nm²", "note": "1s of C in SiMe3(NHSiMe3) (which has no bond to the surface), bonded to 3 H and Si; its sort is unchecked against measurements", "r²SCAN": 288.45, "HSE06": 288.48, "PBEsol": 288.48}, {"member": "α-cristobalite SiO₂(101) with 4.9 single silanols per nm²", "note": "1s of C in SiMe3(NHSiMe3) (which has no bond to the surface), bonded to 3 H and Si; its sort is unchecked against measurements", "r²SCAN": 289.44, "HSE06": 289.45, "PBEsol": 289.44}, {"member": "hydroxylated monoclinic ZrO₂(-111), with 4.5 bridging OH per nm²", "note": "1s of C in SiMe3(NHSiMe3), bonded to 3 H and Si; its sort is unchecked against measurements", "r²SCAN": 289.2, "HSE06": 289.23, "PBEsol": 289.23}, {"member": "hydroxylated monoclinic HfO₂(-111), with 2.3 terminal OH and 2.3 bridging OH per nm²", "note": "1s of C in SiMe3(NHSiMe3), bonded to 3 H and Si; its sort is unchecked against measurements", "r²SCAN": 289.29, "HSE06": 289.33, "PBEsol": 289.31}], "agreement": {"margin": 0.1, "all methods": {"on_each_member's_sign": {"agree": 4, "disagree": 0}, "on_each_pair's_order": {"agree": 5, "disagree": 0, "too_close_to_tell": 1}}, "HSE06 against r²SCAN": {"on_each_member's_sign": {"agree": 4, "disagree": 0}, "on_each_pair's_order": {"agree": 5, "disagree": 0, "too_close_to_tell": 1}, "mean_difference": 0.0275, "mean_absolute_difference_as_percent_of_the_mean_size": 0.0, "mean_absolute_difference_in_changes_between_members_as_percent_of_their_mean_size": 2.9}, "PBEsol against r²SCAN": {"on_each_member's_sign": {"agree": 4, "disagree": 0}, "on_each_pair's_order": {"agree": 5, "disagree": 0, "too_close_to_tell": 1}, "mean_difference": 0.02, "mean_absolute_difference_as_percent_of_the_mean_size": 0.0, "mean_absolute_difference_in_changes_between_members_as_percent_of_their_mean_size": 3.3}}}, {"quantity": "shift from free SiMe3(NHSiMe3)'s C bonded to 3 H and Si, in eV", "methods_and_checks": ["Plane-wave PAW DFT in VASP 6.6.1, as the difference of total energies with and without a core hole, corrected on a surface for the hole's periodic images. Each functional takes the same structure, which r²SCAN+rVV10 in our DFT code relaxed, mostly from a learned potential's proposal. Each element's binding energies are tied to one measured line, so the functionals' agreement on their size shows little, and it's their changes between members that test them. The runs have a frozen core, and on our test molecules r²SCAN's 2p shifts of Al, Si, P and S were on average 6 to 7% larger than all-electron PySCF's, by up to 0.6 eV, and some metals' were off by as large a share or more. A small shift whose initial- and final-state parts nearly cancel can be off by a larger one. A member with unlike atoms of an element gives the sort that its note names. Unless the quantity names an element, that atom can be of another element from one member to the next, as the one that binds comes first. Outside metals each face has its own zero, its vacuum level, so a change of binding energy between faces includes that of their potentials, and spectra wouldn't show it as it stands. Members can differ in their site and coverage, and their own records have the known errors."], "members": [{"member": "hydroxylated α-Al₂O₃(0001), with 15.3 bridging OH per nm²", "note": "1s of C in SiMe3(NHSiMe3) (which has no bond to the surface), bonded to 3 H and Si; counted from free SiMe3(NHSiMe3)'s C bonded to 3 H and Si; its sort is unchecked against measurements", "r²SCAN": -1.13, "HSE06": -1.13, "PBEsol": -1.16}, {"member": "α-cristobalite SiO₂(101) with 4.9 single silanols per nm²", "note": "1s of C in SiMe3(NHSiMe3) (which has no bond to the surface), bonded to 3 H and Si; counted from free SiMe3(NHSiMe3)'s C bonded to 3 H and Si; its sort is unchecked against measurements", "r²SCAN": -0.15, "HSE06": -0.16, "PBEsol": -0.2}, {"member": "hydroxylated monoclinic ZrO₂(-111), with 4.5 bridging OH per nm²", "note": "1s of C in SiMe3(NHSiMe3), bonded to 3 H and Si; counted from free SiMe3(NHSiMe3)'s C bonded to 3 H and Si; its sort is unchecked against measurements", "r²SCAN": -0.39, "HSE06": -0.37, "PBEsol": -0.41}, {"member": "hydroxylated monoclinic HfO₂(-111), with 2.3 terminal OH and 2.3 bridging OH per nm²", "note": "1s of C in SiMe3(NHSiMe3), bonded to 3 H and Si; counted from free SiMe3(NHSiMe3)'s C bonded to 3 H and Si; its sort is unchecked against measurements", "r²SCAN": -0.3, "HSE06": -0.28, "PBEsol": -0.33}], "agreement": {"margin": 0.1, "all methods": {"on_each_member's_sign": {"agree": 4, "disagree": 0}, "on_each_pair's_order": {"agree": 5, "disagree": 0, "too_close_to_tell": 1}}, "HSE06 against r²SCAN": {"on_each_member's_sign": {"agree": 4, "disagree": 0}, "on_each_pair's_order": {"agree": 5, "disagree": 0, "too_close_to_tell": 1}, "mean_difference": 0.0075, "mean_absolute_difference_as_percent_of_the_mean_size": 2.5, "mean_absolute_difference_in_changes_between_members_as_percent_of_their_mean_size": 3.6}, "PBEsol against r²SCAN": {"on_each_member's_sign": {"agree": 4, "disagree": 0}, "on_each_pair's_order": {"agree": 5, "disagree": 0, "too_close_to_tell": 1}, "mean_difference": -0.0325, "mean_absolute_difference_as_percent_of_the_mean_size": 6.6, "mean_absolute_difference_in_changes_between_members_as_percent_of_their_mean_size": 3.0}}}, {"quantity": "shift from the substrate's own line, of a surface atom that the species has changed, in eV", "methods_and_checks": ["Plane-wave PAW DFT in VASP 6.6.1, as the difference of total energies with and without a core hole, corrected on a surface for the hole's periodic images. Each functional takes the same structure, which r²SCAN+rVV10 in our DFT code relaxed, mostly from a learned potential's proposal. Each element's binding energies are tied to one measured line, so the functionals' agreement on their size shows little, and it's their changes between members that test them. The runs have a frozen core, and on our test molecules r²SCAN's 2p shifts of Al, Si, P and S were on average 6 to 7% larger than all-electron PySCF's, by up to 0.6 eV, and some metals' were off by as large a share or more. A small shift whose initial- and final-state parts nearly cancel can be off by a larger one. A member with unlike atoms of an element gives the sort that its note names. Unless the quantity names an element, that atom can be of another element from one member to the next, as the one that binds comes first. Outside metals each face has its own zero, its vacuum level, so a change of binding energy between faces includes that of their potentials, and spectra wouldn't show it as it stands. Members can differ in their site and coverage, and their own records have the known errors."], "members": [{"member": "hydroxylated monoclinic ZrO₂(-111), with 4.5 bridging OH per nm²", "note": "3d5/2 of surface Zr bonded to 6 O, and to N of the species; its sort is unchecked against measurements", "r²SCAN": 0.24, "HSE06": 0.27, "PBEsol": 0.21}, {"member": "hydroxylated monoclinic HfO₂(-111), with 2.3 terminal OH and 2.3 bridging OH per nm²", "note": "4f7/2 of surface Hf bonded to 6 O, and to N of the species; its sort is unchecked against measurements", "r²SCAN": 0.14, "HSE06": 0.15, "PBEsol": 0.12}], "agreement": {"margin": 0.1, "all methods": {"on_each_member's_sign": {"agree": 2, "disagree": 0}, "on_each_pair's_order": {"agree": 0, "disagree": 0, "too_close_to_tell": 1}}, "HSE06 against r²SCAN": {"on_each_member's_sign": {"agree": 2, "disagree": 0}, "on_each_pair's_order": {"agree": 0, "disagree": 0, "too_close_to_tell": 1}, "mean_difference": 0.02, "mean_absolute_difference_as_percent_of_the_mean_size": 10.5, "mean_absolute_difference_in_changes_between_members_as_percent_of_their_mean_size": null}, "PBEsol against r²SCAN": {"on_each_member's_sign": {"agree": 2, "disagree": 0}, "on_each_pair's_order": {"agree": 0, "disagree": 0, "too_close_to_tell": 1}, "mean_difference": -0.025, "mean_absolute_difference_as_percent_of_the_mean_size": 13.2, "mean_absolute_difference_in_changes_between_members_as_percent_of_their_mean_size": null}}}]}